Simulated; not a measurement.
{"formula": "Zr3O3N2", "space_group": "Cm", "property": "phonon spectrum", "method": {"name": "harmonic phonons by finite displacements in r²SCAN", "program": "The DFT code for the forces and phonopy 4.13 for the interpolation, with our own scripts for the force constants and sums", "known_error": "In our tests of r²SCAN on insulators without moments, the highest optical frequency at Γ, without any longitudinal shift, was typically 1.3% from the measured one (91 crystals) and the entropy at 298 K 1.2% (62), with nine in ten within about 6 and 4%, but one soft polar mode was 30% too low."}, "notes": ["The force constants are from frozen waves at 6 distinct wavevectors, on a superlattice that is at least 8 Å across.", "The LO–TO splitting is from Born charges and ε∞ found by perturbation theory with r²SCAN.", "The optical frequencies at Γ are without the shift of the longitudinal modes.", "The sums over the modes are given whether or not the crystal survives to each temperature, and leave out anharmonicity and thermal expansion.", "An instability between the calculated wavevectors could be missed, as could a weak one to a uniform strain.", "The Debye temperature is that of a Debye spectrum with the same mean frequency, and can lie far from the usual one, which rests on the sound waves.", "The dispersion's lines are in the reciprocal axes of the conventional cell, and run from Γ up to the wave that doubles the primitive cell. A point with * is interpolated, which is least sure for the lowest branches, and can make a real mode imaginary. At ζ = 0 the longitudinal modes have their shift for that direction. On a superlattice under 10 Å across, a low mode with * can be off by half or more, as one was in our test of HfVGe. Here the interpolation may well make the lowest modes too soft.", "Wavevectors q are in the reciprocal axes of the conventional cell.", "The remaining notes are on the crystal's structure and ground state.", "The gap in r²SCAN is typically 20 to 30% too narrow, by our tests."], "caution": "Some of these results are doubtful; see the notes after them.", "values": {"has_imaginary_modes": false, "highest_frequency_cm-1": 795, "optical_frequencies_at_gamma_cm-1": [115, 119, 123, 130, 142, 167, 173, 176, 181, 195, 206, 210, 228, 230, 235, 246, 272, 280, 295, 311, 330, 341, 368, 380, 401, 418, 433, 463, 476, 478, 487, 490, 510, 510, 534, 560, 569, 586, 604, 628, 641, 658, 695, 717, 728], "highest_longitudinal_frequency_at_gamma_cm-1": 795, "frequencies_at_zone_boundary_cm-1": {"q = (1, 0, 0)": [54, 89, 122, 131, 132, 137, 142, 154, 155, 159, 162, 168, 189, 196, 209, 230, 241, 249, 254, 262, 274, 287, 312, 320, 342, 365, 395, 407, 433, 436, 445, 474, 478, 481, 510, 518, 527, 557, 566, 586, 604, 616, 641, 647, 658, 694, 731, 788], "q = (0, 0, 1/2)": [62, 63, 67, 70, 117, 121, 139, 150, 166, 170, 170, 184, 186, 196, 206, 207, 237, 242, 257, 274, 297, 303, 323, 337, 363, 372, 409, 426, 443, 444, 454, 474, 487, 490, 508, 517, 546, 552, 562, 564, 620, 624, 633, 637, 693, 714, 726, 728], "q = (1, 0, 1/2)": [85, 88, 110, 116, 129, 136, 147, 150, 161, 162, 174, 175, 179, 182, 217, 227, 240, 249, 251, 258, 284, 297, 316, 323, 349, 365, 380, 411, 424, 443, 449, 454, 474, 495, 513, 523, 545, 546, 552, 572, 620, 626, 637, 640, 666, 683, 742, 777], "q = (1/2, 1/2, 0)": [101, 127, 140, 144, 150, 155, 165, 169, 174, 183, 192, 216, 233, 242, 252, 275, 283, 291, 305, 308, 315, 322, 328, 343, 356, 358, 365, 382, 403, 416, 428, 433, 454, 460, 487, 492, 498, 511, 553, 590, 608, 616, 726, 741, 745, 766, 778, 790], "q = (1/2, 1/2, 1/2)": [114, 118, 132, 136, 154, 158, 164, 175, 179, 189, 210, 216, 224, 235, 245, 255, 280, 290, 302, 311, 327, 331, 336, 348, 354, 365, 370, 386, 395, 411, 419, 430, 451, 469, 487, 492, 500, 506, 553, 590, 607, 617, 726, 740, 746, 766, 778, 790]}, "dispersion_cm-1": {"(ζ, 0, 0)": {"ζ = 0": [0, 0, 0, 115, 119, 123, 130, 142, 167, 173, 176, 181, 195, 206, 210, 228, 230, 236, 246, 272, 280, 296, 311, 331, 346, 380, 383, 402, 433, 437, 463, 476, 478, 488, 509, 510, 532, 560, 567, 586, 604, 624, 641, 656, 668, 698, 725, 795], "ζ = 1/2*": [35, 58, 117, 118, 127, 132, 137, 142, 160, 162, 171, 173, 178, 197, 215, 231, 237, 241, 255, 256, 291, 300, 306, 325, 341, 366, 388, 408, 433, 442, 448, 470, 478, 489, 510, 515, 533, 547, 569, 586, 604, 621, 641, 650, 664, 697, 732, 792], "ζ = 1": [54, 89, 122, 131, 132, 137, 142, 154, 155, 159, 162, 168, 189, 196, 209, 230, 241, 249, 254, 262, 274, 287, 312, 320, 342, 365, 395, 407, 433, 436, 445, 474, 478, 481, 510, 518, 527, 557, 566, 586, 604, 616, 641, 647, 658, 694, 731, 788]}, "(0, ζ, 0)": {"ζ = 0": [0, 0, 0, 115, 119, 123, 130, 142, 167, 174, 176, 181, 195, 206, 210, 228, 230, 235, 251, 272, 280, 295, 311, 330, 341, 368, 380, 401, 418, 463, 476, 477, 487, 490, 508, 510, 534, 560, 569, 578, 603, 628, 641, 658, 695, 717, 728, 774], "ζ = 1/2*": [112, 128, 134, 147, 151, 154, 159, 167, 174, 176, 188, 211, 216, 253, 273, 276, 284, 289, 301, 311, 312, 325, 337, 341, 345, 356, 375, 380, 403, 415, 429, 434, 454, 458, 483, 492, 502, 511, 553, 589, 609, 616, 722, 738, 746, 767, 779, 791], "ζ = 1": [54, 89, 122, 131, 132, 137, 142, 154, 155, 159, 162, 168, 189, 196, 209, 230, 241, 249, 254, 262, 274, 287, 312, 320, 342, 365, 395, 407, 433, 436, 445, 474, 478, 481, 510, 518, 527, 557, 566, 586, 604, 616, 641, 647, 658, 694, 731, 788]}, "(0, 0, ζ)": {"ζ = 0": [0, 0, 0, 115, 120, 123, 130, 142, 169, 173, 176, 181, 197, 206, 210, 228, 230, 235, 246, 273, 282, 308, 322, 340, 367, 380, 396, 418, 433, 457, 471, 478, 486, 490, 509, 510, 513, 560, 569, 586, 604, 625, 632, 641, 693, 713, 727, 728], "ζ = 1/4*": [31, 36, 61, 94, 96, 134, 145, 154, 167, 170, 173, 175, 184, 203, 208, 222, 233, 245, 245, 275, 288, 307, 322, 339, 365, 375, 405, 420, 437, 451, 466, 473, 486, 490, 508, 515, 525, 560, 567, 572, 614, 625, 633, 639, 693, 713, 727, 728], "ζ = 1/2": [62, 63, 67, 70, 117, 121, 139, 150, 166, 170, 170, 184, 186, 196, 206, 207, 237, 242, 257, 274, 297, 303, 323, 337, 363, 372, 409, 426, 443, 444, 454, 474, 487, 490, 508, 517, 546, 552, 562, 564, 620, 624, 633, 637, 693, 714, 726, 728]}}, "density_of_states": {"bin_width_cm-1": 40, "percent_of_modes": [0, 1, 4, 9, 10, 6, 7, 8, 7, 5, 6, 5, 6, 4, 4, 4, 2, 3, 4, 3]}, "mean_frequency_cm-1": 374, "mean_frequency_by_element_cm-1": {"Zr": 226, "O": 415, "N": 536}, "debye_temperature_of_the_mean_frequency_K": 718, "widest_gap_cm-1": 0, "zero_point_energy_meV_per_atom": 69.6, "vibrational_free_energy_meV_per_atom": {"50 K": 70, "100 K": 68, "200 K": 61, "298 K": 46, "600 K": -35, "1000 K": -197}, "vibrational_entropy_J_per_K_mol_atoms": {"50 K": 0.8, "100 K": 3.8, "200 K": 11.2, "298 K": 17.8, "600 K": 32.6, "1000 K": 44.7}, "isochoric_heat_capacity_J_per_K_mol_atoms": {"50 K": 2.1, "100 K": 7.0, "200 K": 14.6, "298 K": 18.7, "600 K": 23.0, "1000 K": 24.2}, "isochoric_specific_heat_at_298_K_J_per_g_K": 0.428, "mean_on_site_force_constant_N_per_m": {"Zr": 340, "O": 195, "N": 256}, "rms_displacement_along_one_axis_at_298_K_Å": null, "rms_displacement_along_one_axis_at_0_K_Å": null, "rms_displacement_by_axis_at_298_K_Å": null}, "structure": {"cell": {"a": 10.599, "b": 4.053, "c": 10.655, "beta": 90.39}, "sites": [["Zr", "2a", 0, 0, 0], ["Zr", "2a", 0.0025, 0, 0.3707], ["Zr", "2a", 0.0473, 0, 0.6823], ["Zr", "2a", 0.665, 0, 0.1903], ["Zr", "2a", 0.7147, 0, 0.4939], ["Zr", "2a", 0.7173, 0, 0.8711], ["O", "2a", 0.5504, 0, 0.0058], ["O", "2a", 0.6104, 0, 0.6866], ["O", "2a", 0.8093, 0, 0.046], ["O", "2a", 0.8124, 0, 0.3187], ["O", "2a", 0.8975, 0, 0.8155], ["O", "2a", 0.9018, 0, 0.5503], ["N", "2a", 0.0934, 0, 0.1785], ["N", "2a", 0.1531, 0, 0.8607], ["N", "2a", 0.1578, 0, 0.516], ["N", "2a", 0.5596, 0, 0.3595]], "relaxed_in": "r²SCAN", "starting_structure": "a calculated one from the Materials Project"}, "ground_state": {"method": "r²SCAN", "program": "dft", "energy_above_hull_meV_per_atom": 3, "magnetic_order": "none"}, "notes_on_the_results": {"notes": ["No mode is imaginary at the wavevectors that were calculated. Between them the interpolation dips to 33i cm⁻¹ in a few modes, which is probably its own error. Calculated directly at q = (0, 1/4, 0), where it gave 19i, the lowest mode is 61 cm⁻¹.", "The zone's boundary is listed only where a wave doubles the cell. The softest mode there has 85% of its kinetic energy on Zr, and moves the atoms mostly along b.", "The spectrum has no gap wider than 6 cm⁻¹.", "The displacements are unsettled and may be far off, and the sums at 50 to 200 K are less sure than the rest, since they rest on the longest waves, which the interpolation makes too soft."]}, "run_times": {"this_property": ["r²SCAN single point, 65 runs (16 atoms, 64 k-points): 17 to 24 s each on 4 vCPUs (AMD EPYC), summing to 22 min.", "r²SCAN single point, 216 runs: from 11 s (32 atoms, 32 k-points) to 2.1 min (128 atoms, 8 k-points) on 16 vCPUs (AMD EPYC), summing to 81 min.", "r²SCAN DFPT permittivity and Born charges with their ground state (16 atoms, 48 k-points, further k-points of its own for the field's response): 18 s on 16 vCPUs (AMD EPYC).", "phonopy, phonon spectrum and thermal properties from given force constants (16 atoms): 20 s on 4 vCPUs (Intel Xeon).", "phonopy, phonon density of states from given force constants (16 atoms): 8 s on 4 vCPUs (Intel Xeon).", "phonopy, phonon dispersion from given force constants (16 atoms): 1 s on 4 vCPUs (Intel Xeon).", "Together these used 23 vCPU-hours."]}}